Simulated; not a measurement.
{"formula": "K2NdP2S7", "space_group": "P2_1/c", "property": "refractive index and optical absorption", "method": {"name": "r²SCAN+rVV10 by independent particles, moved to HSE06's gap, without excitons, local fields, phonons or spin–orbit coupling", "program": "our DFT code", "known_error": "We have no test with 4f electrons held in the core, and in our tests on 54 other crystals with direct gaps over 1.2 eV, it missed the refractive index measured below the gap by 3% on average."}, "notes": ["Local fields, which are strong in a molecule or a molecular ion, would lower the index most along its bonds, and can halve the birefringence. The 4f electrons of Nd are held in the core, so every transition from or to them is missing, and the real crystal can absorb light below these onsets.", "The onsets share the error of HSE06's gap. In our tests on six semiconductors with 4f electrons in the core, HSE06's gap was narrower than the measured one, mostly an edge of absorption, by 0.35 eV on average and by up to 0.6.", "Coordinates of k are in the reciprocal axes of the conventional cell.", "The remaining notes are on the crystal's structure and ground state.", "Nd is calculated as trivalent, with its 4f electrons held in the core, so their moment and levels are left out. Its PAW file is pslibrary's, regenerated with an added f projector that was set by agreement with VASP.", "The gap in r²SCAN+rVV10 is usually too narrow, but the 4f levels that are left out, above all Pr's and Tb's, can really lie inside a wide gap, and make the real one narrower still."], "caution": "The crystal's structure or ground state is in some doubt; see the notes after the results.", "values": {"refractive_index_at_long_wavelengths": 2.17, "electronic_permittivity": 4.69, "refractive_index_at_589_nm": 2.25, "refractive_index_at_589_nm_by_polarisation": {"at 36° from c": 2.19, "along b": 2.25, "at 53° from a": 2.32}, "birefringence_at_long_wavelengths": 0.109, "birefringence_at_589_nm": 0.129, "abbe_number": 18, "onset_of_direct_absorption_at_1_per_μm_eV": 3.66, "onset_above_band_gap_eV": 0.36, "onset_of_direct_absorption_at_10_per_μm_eV": 4.16, "direct_absorption_at_589_nm_per_μm": 0, "efficiency_of_an_ideal_solar_cell_0.5_μm_thick_by_direct_absorption_percent": 1.1}, "structure": {"cell": {"a": 8.94, "b": 6.816, "c": 20.722, "beta": 107.63}, "sites": [["K", "4e", 0.1599, 0.0277, 0.3092], ["K", "4e", 0.2497, 0.5068, 0.4918], ["Nd", "4e", 0.339, 0.0295, 0.6506], ["P", "4e", 0.0411, 0.0081, 0.455], ["P", "4e", 0.4283, 0.5137, 0.3315], ["S", "4e", 0.041, 0.2396, 0.5991], ["S", "4e", 0.0688, 0.7439, 0.0986], ["S", "4e", 0.2111, 0.0112, 0.7622], ["S", "4e", 0.2745, 0.0302, 0.4936], ["S", "4e", 0.4131, 0.072, 0.2204], ["S", "4e", 0.4345, 0.7446, 0.394], ["S", "4e", 0.4803, 0.2273, 0.8918]], "relaxed_in": "r²SCAN+rVV10", "starting_structure": "a measured one from the Crystallography Open Database"}, "ground_state": {"method": "r²SCAN+rVV10", "program": "our DFT code", "energy_above_hull_meV_per_atom": 0, "magnetic_order_without_4f_moments": "none"}, "notes_on_the_results": {"notes": ["Every transition is moved up by 0.71 eV, which makes the least direct gap 3.30 eV, as in HSE06. That is also its band gap.", "The transition across r²SCAN+rVV10's least direct gap, at a point near k = (0.46, 0, −0.61), is forbidden or nearly so: its Kane energy 2|p|²/m is under 0.01 eV. The first transition at that point whose mean Kane energy is 1 eV or more lies 1.41 eV higher.", "Direct absorption that is under 1 per μm, but can still matter in a thick piece, begins at the least direct gap of 3.30 eV.", "Some polarisation reaches 1 per μm at 3.43 eV, and at 3.78 eV all of them do, a spread of 0.34 eV. The first polarisation lies at 28° from c and the last at 20° from a, 80° apart.", "Up to 10 eV, the mean ε₂, smoothed by 0.1 eV, has peaks of 6.1 at 6.8 eV, 6.1 at 7.8 eV and 6.2 at 8.7 eV.", "The remaining notes are on the crystal's structure and ground state.", "Learned potentials relaxed some other structures of this formula and put them higher, and DFT didn't calculate them, so one may still be lower."]}, "run_times": {"this_property": ["Our DFT code, HSE06 single point with band energies (48 atoms, 4 k-points, bands at 7 k-points): 12 min on 32 vCPUs (AMD EPYC).", "Our DFT code, r²SCAN+rVV10 single point with independent-particle optics (48 atoms, 18 k-points, 400 bands, k·p interpolation between the k-points): 92 s on 16 vCPUs (AMD EPYC).", "Our DFT code, r²SCAN+rVV10 single point with independent-particle optics (48 atoms, 18 k-points, 1 k-point for the optics, 115 empty bands): 72 s on 16 vCPUs (AMD EPYC).", "Together these used 7.3 vCPU-hours."]}}